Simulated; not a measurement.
{"what": "The least recoil energy that knocks HfBr off a surface, as in sputtering and in the ion step of plasma atomic layer etching", "surface": "a rearranged form of bare monoclinic HfO₂(001), then modified (O replaced by 2 Br: 6 in the cell, or 5.7 per nm²)", "kick": "It's given to the group HfBr, led by its Hf, with ligands that it shared with its neighbours, along the outward normal. All its atoms get the same velocity, whereas a real collision usually hits one. Of a recoil of the Hf alone, only 69% would be the motion of the group as a whole, so its threshold could be quite different.", "series": "Other records change the material, its ending, the modifier, its coverage, the kicked atoms or the angle.", "method": "Born–Oppenheimer molecular dynamics in plane-wave PAW DFT, with r²SCAN in VASP, a cutoff of 400 eV and no dipole correction. It has Γ alone, Gaussian smearing of 0.08 eV, whose free energy it follows, and the PAW files Br, Hf_pv and O.", "search": "The kicked atoms are given one common velocity, and the rest start still, at 0 K. Velocity Verlet moves them on VASP's forces, with no thermostat and a time step that keeps each move under about 0.1 Å. As bonds stretch, the electrons are solved again from spin-polarised starts, and a lower state is taken. A trial near the threshold then goes back to about where that state became the lower. The energy that it still gains is added to the outward motion of the kicked atoms and their ligands. A trial ends once the leading atom has turned back, or has come clear, with whatever it carries, by 2.5 Å more than the covalent radii's sum and at least 4 Å, or by 0.8 Å less once it's over the whole slab and pulled by under 0.2 eV/Å. One that does neither in 1.6 ps or 700 steps, or that nears the slab's next image, counts as not leaving. One that is clear counts as leaving if it has energy to spare. That is its kinetic energy along the normal, less the binding that remains and the numerical drift of the total energy, of which a hot molecule, or one with atoms that weren't kicked, is charged only its rise's share. The binding comes from the slab and the fragment calculated apart, each neutral and as it stands. Kicks are tried until one that takes it off and one that doesn't lie within 6%. That assumes that a stronger kick never does less, which can fail where the atom runs into others or can take them with it. Where that seemed likely, a weaker kick was tried too.", "limits": "This is one site and one direction, and counts only the first flight. What leaves is taken to be neutral, and the electrons stay in their lowest state that was found. Their total spin is free to change, which a real flight may be too quick for, and would then cost more. There are no vibrations, which would spread the threshold, and no spin–orbit coupling, which would lower it for a heavy open-shell atom. It isn't the ion energy at which sputtering begins, since an ion passes on only part of its energy, and that has to be turned outwards.", "check_against_measurements": "Three thresholds in r²SCAN were checked against electron-beam damage. A threshold's largest part is the energy to free an atom, which was checked by 24 elements' cohesive energies, without zero-point or spin–orbit terms. In r²SCAN those are a mean of 0.36 eV (6%) off, and the differences between elements 0.51 eV (25%), of which 94% have the right sign. The three thresholds meet the marks that were set beforehand, and those differences miss theirs, of 20%. Neither check has a surface of this sort, so it's unchecked.", "slab": "Hf₃₂Br₁₂O₅₈, over 106 Å². The slab was cut from the bulk crystal, with 4 trilayers, of which the lowest is held. Its back is bare and relaxed. All that, and any count in its name, describes the surface as it was first made. A further search with nothing added, on learned potentials and then in DFT, found a rearranged form, which is the start here. Its energy against the first, in eV a cell, is -0.35 in r²SCAN+rVV10, -0.07 in RPBE and -0.15 in rev-vdW-DF2. Back bonds broken: 2 Hf–O. New ones: 2 Hf–O. A real surface needn't have this form. The modified layer is the lowest, in r²SCAN+rVV10 in our DFT code, of those that learned potentials proposed after 12,322 trial structures. A plasma leaves a layer that is less ordered, and often thicker. Its lattice is r²SCAN+rVV10's, from our DFT code. Its free atoms were relaxed in r²SCAN in VASP, to a largest force of 0.04 eV/Å.", "threshold_in_r²SCAN": {"eV": 24.9, "between_eV": [24.27, 25.6], "found": "as the middle of those two kicks, to within 2.7%", "the_Hf_leaves_just_above_it_as": "Hf₃Br₆O₃"}, "the_kicked_atoms": {"about": "In r²SCAN, before the kick. Bonds are judged by distance, up to 1.25 times the covalent radii's sum, but none is counted between a compound's cations, and only one for an H on a non-metal. Bader's charges scatter by about 0.1 e between like atoms.", "kicked_mass_Da": 258.4, "depth_of_the_Hf_under_the_highest_atom_Å": 5.36, "bonds_to_the_rest_Å": {"Hf–O": [1.96, 1.97, 2.04, 2.11], "Hf–Br": [2.94, 3.64], "Br–Hf": [2.83]}, "bonds_within_the_group_Å": {"Hf–Br": [2.63]}, "in_the_way": "Going straight, a kicked Hf would pass 2.29 Å from Br 98. They're 2.94 Å apart at rest, and their covalent radii sum to 2.95. That atom is carried off too.", "Bader_charges_e": {"the_kicked_Hf": 2.51, "the_whole_group": 1.9, "mean_of_the_atoms_that_hold_it": {"Br": -0.61, "Hf": 2.49, "O": -1.28}}, "the_slab's_gap_on_these_k_points_eV": 3.53}, "frozen_removal_energy": {"about": "The energy to take the kicked atoms far away with every atom frozen, theirs and the slab's, as single points on the r²SCAN structure. The slab and the free atoms are each neutral, and each the lowest that a few starting spins led to. The other methods start from r²SCAN's electronic states, and only rVV10 has long-range dispersion. Nothing relaxes, so it's more than a desorption energy.", "eV": {"r²SCAN": 19.08, "r²SCAN+rVV10": 19.67, "PBEsol": 18.81, "RPBE": 16.33, "HSE06": 19.12}, "the_methods": "agree that it costs energy", "spread_eV": 3.34, "spread_%_of_r²SCAN's": 17.5, "moments_in_r²SCAN_μB": {"free HfBr": 1, "the slab that is left": 3.0}}, "trials_in_r²SCAN": [{"kick_eV": 20.63, "outcome": "the Hf turned back", "after_fs": 470, "steps_calculated": 171, "highest_rise_of_the_group's_centre_Å": 4.8, "drift_of_the_total_energy_%_of_the_kick": 3.4}, {"kick_eV": 24.27, "outcome": "the Hf turned back", "after_fs": 1433, "steps_calculated": 549, "highest_rise_of_the_group's_centre_Å": 8.48, "drift_of_the_total_energy_%_of_the_kick": 11.6}, {"kick_eV": 25.6, "outcome": "Hf₃Br₆O₃ leaves", "after_fs": 1582, "steps_calculated": 611, "highest_rise_of_the_group's_centre_Å": 10.55, "binding_that_remains_eV": 0.1, "spare_eV": 0.12, "gained_by_changes_of_spin_state_eV": 0.01, "drift_of_the_total_energy_%_of_the_kick": 12.0}, {"kick_eV": 27.01, "outcome": "Hf₃Br₆O₃ leaves", "after_fs": 710, "steps_calculated": 288, "highest_rise_of_the_group's_centre_Å": 10.25, "binding_that_remains_eV": 0.07, "spare_eV": 2.16, "drift_of_the_total_energy_%_of_the_kick": 5.8}], "the_slowest_flight_that_left": {"about": "In r²SCAN, after the kick of 25.6 eV. The rise, the kinetic energy and the pull are along the normal, for the centre of mass of the kicked atoms with any ligands that hung on them, less any that have broken away. Their moment is that within the PAW spheres, which hold only part of it.", "columns": ["fs", "rise_Å", "kinetic_energy_eV", "the_cell's_potential_energy_eV", "pull_back_eV_per_Å", "moment_μB"], "rows": [[13.4, 0.57, 22.91, 2.46, 7.63, 0.0], [24.23, 1.0, 19.31, 5.38, 8.64, 0.0], [38.2, 1.5, 15.32, 7.62, 6.91, 0.0], [55.82, 2.07, 12.28, 8.95, 4.18, 0.0], [71.79, 2.53, 10.03, 10.49, 5.95, 0.0], [90.98, 3.02, 7.9, 11.02, 3.35, 0.0], [113.79, 3.53, 5.56, 13.96, 3.6, 0.0], [137.36, 4.01, 6.06, 14.71, -2.58, 0.0], [164.16, 4.54, 3.96, 15.03, 6.67, 0.0], [195.63, 5.02, 2.65, 15.8, 6.09, 0.0], [241.37, 5.53, 1.36, 16.15, 4.91, 0.0], [297.01, 6.01, 0.93, 17.06, -2.46, 0.0], [343.99, 6.51, 2.66, 16.93, -3.14, 0.0], [382.46, 7.04, 2.57, 18.42, 3.03, 0.0], [429.72, 7.51, 0.83, 17.99, 2.8, 0.0], [497.42, 8.01, 0.84, 18.09, -0.04, 0.0], [572.72, 8.5, 0.35, 17.8, 2.42, 0.0], [777.32, 9.0, 0.18, 17.54, -2.49, 0.0], [937.76, 9.51, 0.36, 16.18, -0.73, 0.0], [1158.65, 10.0, 0.19, 17.34, 0.48, 0.0], [1558.63, 10.5, 0.01, 18.82, 3.81, 0.0]], "as_Hf₃Br₆O₃_comes_clear": {"angle_from_the_normal_deg": 10, "kinetic_energy_of_its_sideways_motion_eV": 0.02, "kinetic_energy_of_its_rotation_and_vibration_eV": 2.65, "kinetic_energy_of_the_slab_eV": 7.14, "largest_move_of_an_atom_of_the_slab_Å": 4.98}}, "tests_of_the_method": {"The frozen removal energy in r²SCAN on a shifted 2×2 mesh": {"eV": 19.15, "difference_eV": 0.08, "difference_%": 0.4}}, "structure": {"about": "In Å, with atoms counted from 0.", "cell": [[10.179, 0.0, 0.0], [0.0, 10.368, 0.0], [0.0, 0.0, 27.8]], "symbols": ["O", "O", "O", "O", "O", "O", "O", "O", "Hf", "Hf", "Hf", "Hf", "Hf", "Hf", "Hf", "Hf", "O", "O", "O", "O", "O", "O", "O", "O", "O", "O", "O", "O", "O", "O", "O", "O", "Hf", "Hf", "Hf", "Hf", "Hf", "Hf", "Hf", "Hf", "O", "O", "O", "O", "O", "O", "O", "O", "O", "O", "O", "O", "O", "O", "O", "O", "Hf", "Hf", "Hf", "Hf", "Hf", "Hf", "Hf", "Hf", "O", "O", "O", "O", "O", "O", "O", "O", "O", "O", "O", "O", "O", "Hf", "Hf", "Hf", "Hf", "Hf", "Hf", "Hf", "Hf", "O", "O", "O", "Br", "O", "Br", "Br", "Br", "Br", "O", "Br", "Br", "Br", "Br", "Br", "Br", "Br"], "positions": [[4.043, 3.686, 2.0], [4.043, 8.87, 2.0], [9.132, 3.686, 2.0], [9.132, 8.87, 2.0], [1.29, 1.035, 2.263], [1.29, 6.219, 2.263], [6.38, 1.035, 2.263], [6.38, 6.219, 2.263], [2.806, 4.949, 2.895], [2.806, 10.134, 2.895], [7.896, 4.949, 2.895], [7.896, 10.134, 2.895], [0.106, 2.399, 3.099], [0.106, 7.583, 3.099], [5.196, 2.399, 3.099], [5.196, 7.583, 3.099], [1.55, 3.67, 3.667], [1.55, 8.854, 3.667], [6.64, 3.67, 3.667], [6.64, 8.854, 3.667], [3.633, 1.3, 3.998], [3.633, 6.484, 3.998], [8.723, 1.3, 3.998], [8.723, 6.484, 3.998], [3.93, 3.969, 4.552], [3.917, 9.163, 4.591], [9.002, 3.982, 4.609], [9.018, 9.158, 4.554], [0.88, 1.587, 4.983], [0.865, 6.78, 5.002], [5.957, 1.593, 4.992], [5.974, 6.766, 4.981], [2.487, 2.788, 5.439], [2.474, 7.988, 5.455], [7.557, 2.8, 5.459], [7.577, 7.973, 5.438], [4.758, 0.227, 5.848], [4.778, 5.378, 5.798], [9.852, 0.208, 5.8], [9.847, 5.418, 5.861], [1.223, 4.122, 6.31], [1.242, 9.353, 6.307], [6.336, 4.15, 6.319], [6.314, 9.31, 6.297], [3.161, 1.278, 6.743], [3.217, 6.45, 6.678], [8.301, 1.28, 6.689], [8.258, 6.475, 6.751], [3.634, 3.814, 7.076], [3.578, 9.004, 7.154], [8.669, 3.821, 7.202], [8.717, 8.996, 7.08], [0.452, 1.002, 7.684], [0.433, 6.144, 7.69], [2.823, 1.247, 9.4], [5.561, 6.167, 7.674], [2.117, 4.939, 8.032], [2.048, 10.142, 8.106], [7.141, 4.93, 8.15], [7.196, 10.104, 8.048], [4.285, 2.398, 8.492], [4.352, 7.582, 8.41], [9.4, 2.395, 8.445], [9.328, 7.571, 8.494], [0.744, 3.654, 9.032], [0.824, 8.719, 8.984], [5.94, 3.546, 9.02], [5.844, 8.834, 8.989], [2.714, 6.564, 9.178], [7.817, 1.359, 9.21], [7.961, 6.332, 9.413], [3.153, 3.896, 9.577], [3.181, 9.086, 9.735], [8.322, 3.848, 9.884], [8.235, 9.05, 9.58], [5.524, 0.969, 7.672], [-2.382, 7.235, 12.052], [-1.298, 5.494, 11.17], [1.773, 7.703, 10.471], [6.877, 2.481, 10.549], [6.778, 8.518, 10.874], [3.82, 0.179, 11.035], [1.7, 3.224, 10.754], [10.593, 4.468, 13.875], [8.04, 7.009, 14.057], [5.12, 1.568, 10.349], [0.052, 6.742, 10.419], [0.161, 4.065, 11.771], [2.042, -1.272, 12.685], [9.494, 5.933, 13.151], [3.201, 2.115, 12.794], [5.166, 6.418, 10.779], [10.006, 2.124, 14.453], [7.524, 0.515, 12.314], [5.183, 9.401, 11.627], [6.88, 4.051, 12.69], [9.169, 8.955, 15.016], [10.392, 1.092, 10.831], [2.525, 5.54, 12.323], [5.616, 7.175, 14.621], [8.639, 5.154, 15.833], [12.289, 4.942, 15.654]], "held_atoms": [0, 1, 2, 3, 4, 5, 6, 7, 8, 9, 10, 11, 12, 13, 14, 15, 16, 17, 18, 19, 20, 21, 22, 23], "kicked_atoms": [78, 88], "direction_of_the_kick": [0, 0, 1], "moves_of_over_0.2_Å_by_the_end_of_the_trial_at_25.6_eV": {"Hf 35": [0.15, -0.22, -0.13], "Hf 36": [0.06, -0.19, 0.07], "O 40": [-0.17, -0.28, 0.16], "O 41": [0.08, 0.05, -0.19], "O 46": [-0.02, -0.21, -0.22], "O 48": [-0.17, -0.3, 0.09], "O 49": [0.1, -0.25, -0.1], "O 50": [-0.09, -0.26, -0.02], "O 51": [0.15, -0.07, -0.17], "O 55": [-0.03, -0.2, 0.05], "Hf 56": [-0.07, -0.23, 0.26], "Hf 57": [0.18, -0.15, 0.04], "Hf 58": [0.01, -0.16, -0.2], "Hf 59": [0.18, -0.04, -0.27], "Hf 61": [-0.32, -0.34, 0.15], "Hf 62": [0.25, 0.03, 0.07], "O 64": [0.19, -0.38, 0.3], "O 65": [-0.01, -0.02, -0.3], "O 66": [0.34, -0.26, -0.11], "O 67": [-2.11, 0.23, 0.53], "O 68": [-0.07, -0.28, 0.16], "O 69": [0.43, -0.29, -0.17], "O 70": [0.65, -0.75, -0.2], "O 71": [0.03, -0.08, 0.2], "O 72": [-6.59, -3.9, 13.43], "O 73": [0.36, -0.57, 0.26], "O 74": [-0.66, -0.47, -0.54], "O 75": [0.07, -0.27, 0.55], "O 76": [1.49, 0.13, -1.43], "Hf 77": [0.3, -0.31, -0.03], "Hf 78": [-3.76, -2.96, 11.58], "Hf 79": [0.21, -0.29, -0.11], "Hf 80": [0.99, -0.01, 0.26], "Hf 81": [0.77, -0.1, -0.44], "Hf 82": [0.43, -0.2, 0.48], "Hf 83": [1.58, 2.67, 6.41], "Hf 84": [0.86, -0.62, 4.84], "O 85": [-0.11, 0.47, 0.24], "O 86": [-1.84, -0.77, 10.07], "O 87": [0.49, 0.21, -0.05], "Br 88": [-3.98, -6.67, 8.25], "O 89": [1.19, 0.19, 6.37], "Br 90": [-0.42, -1.53, -0.3], "Br 91": [0.56, 0.21, 0.26], "Br 92": [4.82, 5.39, 5.31], "Br 93": [1.38, -0.29, 0.07], "O 94": [1.17, 0.59, -0.56], "Br 95": [0.08, -0.2, -0.14], "Br 96": [-0.75, -0.19, 4.12], "Br 97": [3.23, 3.02, 2.3], "Br 98": [-0.96, 3.93, 8.6], "Br 99": [2.88, -0.74, -1.24], "Br 100": [-0.87, -0.24, 1.29], "Br 101": [-0.48, 0.82, 6.86]}}, "run_times": ["r²SCAN relaxation in VASP (102 atoms): 399 s on 32 vCPUs (Intel Xeon).", "single point in VASP (r²SCAN), 6 runs (90 to 102 atoms): 88 to 1,043 s each on 32 vCPUs (AMD EPYC).", "single points of a free atom or molecule in VASP, in several spin states (r²SCAN), 3 runs (2 to 12 atoms): 134 to 852 s each on 16 vCPUs (AMD EPYC).", "a leg of a r²SCAN trajectory in VASP, 26 runs (102 atoms): 630 to 5,132 s each on 32 vCPUs (AMD EPYC, Intel Xeon).", "single points in VASP (r²SCAN, r²SCAN+rVV10, PBEsol, RPBE), 2 runs (100 to 102 atoms): 832 to 1,118 s each on 32 vCPUs (AMD EPYC, Intel Xeon).", "single points of a free atom or molecule in VASP, in several spin states (r²SCAN, r²SCAN+rVV10, PBEsol, RPBE) (2 atoms): 234 s on 16 vCPUs (AMD EPYC).", "r²SCAN single point in VASP, with Bader's charges by critic2 (102 atoms): 163 s on 32 vCPUs (AMD EPYC).", "single points in VASP (r²SCAN, HSE06), 2 runs (100 to 102 atoms): 1,019 to 3,047 s each on 32 vCPUs (AMD EPYC).", "single points of a free atom or molecule in VASP, in several spin states (r²SCAN, HSE06) (2 atoms): 177 s on 16 vCPUs (AMD EPYC)."]}